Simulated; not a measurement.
{"formula": "GaPSeS3", "space_group": "P1", "property": "lattice thermal conductivity", "of": {"temperature_K": 600}, "method": {"name": "the phonons' Boltzmann equation with three-phonon, four-phonon and isotope scattering, and wave-like tunnelling between branches, on forces from r²SCAN", "program": "The DFT code, phono3py 4.13 and FourPhonon 1.3, with our own scripts for the force constants", "known_error": "In our test of r²SCAN near 300 K on 44 crystals that are bonded in three dimensions, it lay typically 13% above single crystals' measured values and 50% above polycrystals', and one in ten was off by a factor of 2."}, "notes": ["Se and S are ordered here on sites with like surroundings, over which a real sample may mix them at random. The conductivity is the ordered model's. Scattering by disorder is left out, so the disordered alloy's may be several times lower, above all where it mixes unlike masses.", "The conductivity is a mean over directions, for the perfect lattice as it is at 0 K, whether or not that survives to this temperature.", "The force constants were fitted to the forces in 296 randomly displaced supercells, with Born charges found by perturbation theory with r²SCAN.", "The strongest bonds set the cubic forces' share, which says little of a loosely held atom.", "The carriers' medians are weighted by the heat that each mode carries, and that of the free path needn't be the product of the other two. These medians follow whichever modes still carry the heat, so more scattering can raise them.", "Branches are counted from the lowest at each wavevector.", "The phonons' mesh has 2,197 wavevectors, and a listed mode's share of the heat is that of all its equivalent wavevectors together. The modes nearest Γ also stand for the longer waves that the mesh misses, so their shares, and those of the lowest frequencies, depend on the mesh. The four-phonon rates are sampled at random, so the lifetime and share of a mode that is scattered mostly that way can be far off.", "Tunnelling between branches is in the conductivity, and is left out of the shares of the heat and of the medians.", "An element's sites are numbered in the order in which the structure lists them.", "Wavevectors q are in the reciprocal axes of the conventional cell.", "The remaining notes are on the crystal's structure and ground state.", "The gap in r²SCAN is typically 20 to 30% too narrow, by our tests."], "values": {"conductivity_W_per_m_K": 2.6, "conductivity_by_axis_W_per_m_K": {"a": 2.2, "b": 2.3, "c": 2.6}, "principal_conductivities_W_per_m_K": [2.2, 2.2, 3.3], "isotopically_pure_conductivity_W_per_m_K": 2.6, "conductivity_in_100_nm_grains_W_per_m_K": 1.9, "conductivity_by_axis_within_one_100_nm_grain_W_per_m_K": {"a": 1.6, "b": 1.7, "c": 1.9}, "frequency_below_which_heat_is_carried_in_100_nm_grains_cm-1": {"50%": 51, "90%": 102}, "percent_of_heat_by_the_lowest_three_branches_in_100_nm_grains": 85, "lattice_thermal_diffusivity_mm2_per_s": 1.5, "isochoric_heat_capacity_MJ_per_m3_K": 1.67, "heat_carriers": {"median_free_path_nm": 25, "median_speed_km_per_s": 2.3, "median_lifetime_ps": 9.8, "percent_of_heat_capacity_that_carries_half_the_heat": 1.3}, "frequency_below_which_heat_is_carried_cm-1": {"50%": 43, "90%": 89}, "percent_of_heat_by_frequency_cm-1": {"0 to 20": 12, "20 to 40": 32, "40 to 60": 29, "60 to 80": 14, "80 to 100": 6, "100 to 120": 2, "120 to 140": 1, "over 140": 5}, "percent_of_heat_by_branch": {"1": 33, "2": 29, "3": 28, "4": 4, "5": 1, "6": 2, "7 to 18": 5}, "modes_that_carry_the_most_heat": [{"branch": 3, "at": "q = (0, 0, 1/13)", "equivalent_wavevectors": 2, "frequency_cm-1": 23, "speed_km_per_s": 3.9, "lifetime_ps": 81, "percent_of_heat": 2.2}, {"branch": 3, "at": "q = (0, 1/13, 0)", "equivalent_wavevectors": 2, "frequency_cm-1": 22, "speed_km_per_s": 4.2, "lifetime_ps": 39, "percent_of_heat": 1.3}, {"branch": 2, "at": "q = (0, 1/13, −1/13)", "equivalent_wavevectors": 2, "frequency_cm-1": 14, "speed_km_per_s": 2.9, "lifetime_ps": 71, "percent_of_heat": 1.1}, {"branch": 3, "at": "q = (0, 1/13, −1/13)", "equivalent_wavevectors": 2, "frequency_cm-1": 24, "speed_km_per_s": 4.4, "lifetime_ps": 28, "percent_of_heat": 1.1}, {"branch": 1, "at": "q = (1/13, 0, −1/13)", "equivalent_wavevectors": 2, "frequency_cm-1": 11, "speed_km_per_s": 2.4, "lifetime_ps": 94, "percent_of_heat": 1.0}, {"branch": 1, "at": "q = (1/13, 0, 0)", "equivalent_wavevectors": 2, "frequency_cm-1": 12, "speed_km_per_s": 2.6, "lifetime_ps": 75, "percent_of_heat": 1.0}, {"branch": 3, "at": "q = (1/13, −1/13, 0)", "equivalent_wavevectors": 2, "frequency_cm-1": 22, "speed_km_per_s": 3.8, "lifetime_ps": 38, "percent_of_heat": 1.0}, {"branch": 3, "at": "q = (1/13, 0, −1/13)", "equivalent_wavevectors": 2, "frequency_cm-1": 24, "speed_km_per_s": 4.4, "lifetime_ps": 25, "percent_of_heat": 0.9}], "heat_capacity_weighted_anharmonic_linewidth_percent_of_frequency": 2.3, "cubic_forces_at_classical_thermal_displacements_percent_of_harmonic": 23, "four_phonon_percent_of_heat_carrying_phonons_scattering": 22, "tunnelling_percent_of_conductivity": 3}, "structure": {"cell": {"a": 5.611, "b": 5.718, "c": 5.937, "alpha": 117.49, "beta": 118.06, "gamma": 90.1}, "sites": [["Ga", "1a", 0, 0, 0], ["P", "1a", 0.2567, 0.7616, 0.5057], ["Se", "1a", 0.8854, 0.4092, 0.2509], ["S", "1a", 0.1543, 0.0935, 0.7446], ["S", "1a", 0.3552, 0.8577, 0.2605], ["S", "1a", 0.5937, 0.6569, 0.7444]], "relaxed_in": "r²SCAN", "starting_structure": "a calculated one from the Open Quantum Materials Database"}, "ground_state": {"method": "r²SCAN", "program": "dft", "energy_above_hull_meV_per_atom": 3, "magnetic_order": "none"}, "notes_on_the_results": {"notes": ["The direction of the lowest principal value lies 28° from a.", "The conductivity would be 32% higher without four-phonon scattering, and unchanged in the relaxation-time approximation.", "Our own correction for the longest sound waves, which phono3py's mesh samples poorly, gives 9% of the conductivity.", "The grains' walls are taken to scatter every phonon. The conductivity in grains includes 0.08 W/(m K) of tunnelling, which was calculated again with the walls' scattering added to the modes' widths. The values by axis within one grain include tunnelling.", "Tunnelling isn't calculated again for the mean values without four-phonon scattering and with one isotope of each element, but is held at 0.08 W/(m K).", "By the fitted force constants, the lowest optical mode at Γ is 77 cm⁻¹, with 55% of its kinetic energy on Se, 30% on S (19% on S2) and 14% on Ga; and the lowest mode of the waves that double the cell, at q = (0, 1/2, 1/2), is 40 cm⁻¹, with 40% of its kinetic energy on Se, 27% on Ga and 25% on S (13% on S3 and 11% on S1). Under 40 cm⁻¹ the fit can be off by tens of cm⁻¹, and can hide a weak instability. A mode can be low because its atoms are heavy, so these shares needn't show which atom is held most loosely.", "A separate calculation of its harmonic spectrum, by frozen waves, found no imaginary mode at its own wavevectors."]}, "run_times": {"this_property": ["Drawing of randomly displaced supercells: 2 s on 4 vCPUs (AMD EPYC).", "r²SCAN single point, 298 runs: from 7 s (18 atoms, 12 k-points) to 27 s (30 atoms, 12 k-points) on 4 vCPUs (AMD EPYC), summing to 78 min.", "r²SCAN single point, 2 runs (30 atoms, 16 k-points): 10 s each on 16 vCPUs (AMD EPYC).", "r²SCAN DFPT permittivity and Born charges with their ground state (6 atoms, 120 k-points, further k-points of its own for the field's response): 13 s on 16 vCPUs (AMD EPYC).", "phono3py and FourPhonon, phonon Boltzmann transport with three-phonon scattering and randomly sampled four-phonon processes, after a fit of force constants to given forces (6 atoms, 2,197 three-phonon q-points): 14 min on 16 vCPUs (AMD EPYC).", "Together these used 9.1 vCPU-hours."]}}